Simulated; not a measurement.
{"formula": "BaPd3O4", "space_group": "Pm-3n", "property": "Bader charges", "method": {"name": "r²SCAN, with Bader's analysis of the density", "program": "our DFT code", "known_error": "In our tests on over 100 crystals, our DFT code's and VASP's mean charges of an element differed by 0.01 e in the median, and by about 0.3 e at most, in perchlorates, where our DFT code's match a calculation with all the electrons."}, "notes": ["A Bader charge is not an oxidation state: in a salt it's usually smaller, and in an alloy it also counts how the atoms share the space.", "Our own script averages the atoms' charges, and gives any maximum of the density on a bond between two like atoms of a non-metal or metalloid to those atoms.", "Electrons between the atoms, as in an electride, count as an atom's unless the density has a maximum there."], "caution": "The crystal's structure or ground state is in some doubt; see the notes after the results.", "structure": {"cell": {"a": 5.974}, "sites": [["Ba", "2a", 0, 0, 0], ["Pd", "6c", 0.25, 0, 0.5], ["O", "8e", 0.25, 0.25, 0.25]], "relaxed_in": "r²SCAN", "starting_structure": "a calculated one from the Alexandria database"}, "values": {"mean_charges_e": {"Ba": 1.52, "Pd": 0.81, "O": -0.99}, "mean_basin_volumes_Å3": {"Ba": 18.3, "Pd": 15.5, "O": 10.4}}, "ground_state": {"method": "r²SCAN", "program": "our DFT code", "energy_above_hull_meV_per_atom": 46, "magnetic_order": "none"}, "notes_on_the_results": {"notes": ["The remaining notes are on the crystal's structure and ground state.", "The ground state's bands, in r²SCAN, touch or overlap only slightly, and that functional can close a real gap."]}, "run_times": {"this_property": ["Our DFT code, r²SCAN single point with Bader charges (16 atoms, 500 k-points): 32 s on 4 vCPUs (Intel Xeon)."]}}